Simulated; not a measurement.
{"formula": "Cu3VSeS3", "space_group": "R3m", "property": "dielectric response", "method": {"name": "r²SCAN perturbation theory, at 0 K", "program": "dft", "known_error": "In our tests against measurements, in r²SCAN, electronic permittivities over 5, in transition metals' compounds, were typically 16% too high (12 crystals), and static ones under 20 in those compounds were 13% off (10, mostly measured at room temperature)."}, "notes": ["In our tests on crystals that have gaps under 1.5 eV and no Pb or Bi, the electronic permittivity was up to 40% off.", "Our six compounds of Cu had electronic permittivities 15 to 38% too high.", "The indices and the reflectance, at normal incidence, hold well below the gap and above the vibrations, and the polarisability is by Clausius and Mossotti's relation. A single permittivity is a mean over directions, and the single index and the reflectance follow from the mean electronic permittivity. The principal indices are listed lowest first, and the birefringence is their spread.", "Tensors have x along a and y in the plane of a and b, and a Born tensor is that of the atom at its site's listed position, with a row for each direction of the field.", "The listed frequencies are harmonic, at Γ and transverse, with each degenerate set given once. Stability away from Γ wasn't calculated.", "The static permittivity is for a cell that keeps its shape, so it leaves out any part from a piezoelectric strain.", "The remaining notes are on the crystal's structure and ground state.", "r²SCAN puts Cu's and Ag's filled d levels too high, so such a compound's gap is typically 0.6 to 1.1 eV too narrow, and can close."], "caution": "Some of these results are doubtful; see the notes after them.", "values": {"static_permittivity": 7.44, "electronic_permittivity": 7.07, "ionic_permittivity": 0.37, "refractive_index": 2.66, "principal_refractive_indices": [2.655, 2.655, 2.67], "birefringence": 0.015, "reflectance_below_the_gap": 0.206, "electronic_polarisability_Å3_per_formula_unit": 25.5, "static_permittivity_tensor": [[7.43, 0, 0], [0, 7.43, 0], [0, 0, 7.45]], "electronic_permittivity_tensor": [[7.05, 0, 0], [0, 7.05, 0], [0, 0, 7.13]], "born_charges_e": [{"site": "Cu", "mean": 0.18, "tensor": [[0.16, 0.08, 0.23], [0.08, 0.25, -0.13], [0.17, -0.1, 0.13]]}, {"site": "V", "mean": 1.45, "tensor": [[1.51, 0, 0], [0, 1.51, 0], [0, 0, 1.35]]}, {"site": "Se", "mean": -0.45, "tensor": [[0.09, 0, 0], [0, 0.09, 0], [0, 0, -1.54]]}, {"site": "S", "mean": -0.51, "tensor": [[-1.16, 0.73, -0.56], [0.73, -0.32, 0.32], [-0.55, 0.32, -0.06]]}], "infrared_active_frequencies_cm-1": [87, 151, 160, 175, 191, 204, 285, 288, 307, 338, 421, 446], "permittivity_that_each_adds": [0.0, 0.0, 0.0, 0.04, 0.0, 0.07, 0.01, 0.01, 0.0, 0.0, 0.05, 0.17], "other_optical_frequencies_cm-1": [92, 272], "highest_polar_longitudinal_frequency_cm-1": 454}, "structure": {"cell": {"a": 7.747, "c": 9.223}, "sites": [["Cu", "9b", 0.1639, 0.8361, 0], ["V", "3a", 0, 0, 0.169], ["Se", "3a", 0, 0, 0.4227], ["S", "9b", 0.1788, 0.8212, 0.7544]], "relaxed_in": "r²SCAN", "starting_structure": "a guess, made by putting other elements into another crystal's structure, and relaxing or resizing it with learned potentials"}, "ground_state": {"method": "r²SCAN", "program": "dft", "energy_above_hull_meV_per_atom": 0, "magnetic_order": "none"}, "notes_on_the_results": {"notes": ["The k-mesh may be coarse for the vibrations. It wasn't refined further, since a small error in their forces would change the static permittivity by under 4%.", "The least direct gap is only 1.47 eV in r²SCAN, whose gaps are usually too narrow, so the electronic permittivity and the figures that grow with it may be too large. In our tests r²SCAN's ε∞ was 7% above measurement in GaAs, but 29% in Cu₂O, whose band edge has d states.", "Of the 0.37 that the ions add to the mean permittivity, 0.17 comes from the vibration at 446 cm⁻¹ (kinetic energy 49% V and 48% S), 0.07 from that at 204 cm⁻¹ (37% S, 31% V and 29% Cu) and 0.05 from that at 421 cm⁻¹ (59% S and 38% V). The polar vibrations' mean frequency, weighted by what each adds and taken over inverse squares, is 282 cm⁻¹. That leaves out those under 175 cm⁻¹, which together add only 0.01.", "The lowest optical vibration's kinetic energy is 74% Cu, 15% Se and 11% S, and the highest one's 49% V and 48% S."]}, "run_times": {"this_property": ["r²SCAN DFPT Γ-point phonons, permittivity and Born charges with their ground state (8 atoms, 128 k-points, further k-points of its own for the field's response): 34 s on 16 vCPUs (AMD EPYC)."]}}